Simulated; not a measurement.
{"material": "amorphous SiO₂/largely crystalline HfO₂ with an oxide layer of 75% Pm and 25% Eu", "family": "dipole layers between amorphous silica and largely crystalline hafnia", "design": {"dopant": "Eu", "codopant": "Pm", "share": 75}, "added_cations_1e14_per_cm2": {"Eu": 1.81, "Pm": 5.44}, "method": "Learned potentials made this structure. NEP89 quenched the two films, and PET-MAD relaxed them, and then, with every mass set to 25 u, melted the middle of the stack at 5000 K, held it at 3200 K for 4.5 ps, cooled it to 1400 K in 9 ps and then to 100 K, and relaxed it. r²SCAN in VASP at 420 eV (PAW, Γ point, dipole correction) then relaxed it for up to 12 steps, towards 0.12 eV/Å. Atoms tagged 0 stayed where the potentials put them, and those tagged 2 moved as one body. A threshold shift is the vacuum step of a blank, which is the same stack with a layer of HfO₂, less this stack's. The learned potential is poor for open 4f shells, so it melted Y in place of Eu, and only the DFT relaxation tells the two apart. There Eu is trivalent, with its 4f electrons held in the core, so their levels are left out of the gap. The learned potential is poor for open 4f shells, so it melted La in place of Pm, and only the DFT relaxation tells the two apart. There Pm is trivalent, with its 4f electrons held in the core, so their levels are left out of the gap. Our DFT code has no PAW file of Eu, Gd or Yb with 4f in the core, so VASP calculated these cells. The undoped ones are our DFT code's.", "check_against_measurements": "This method missed its check: for six elements, differences between mean shifts were 0.32 V off, where 0.25 was allowed and predicting no change gives 0.44. That supports a large change's direction, and not its size. The other quantities are unchecked. No measured shift was compared for Eu. No measured shift was compared for Pm.", "limits": "There is no silicon channel, gate metal or fixed charge, and the layer was put at the interface by hand. The potentials have no explicit long-range electrostatics. PET-MAD's energies favour large dipoles more than r²SCAN's do, so it probably exaggerates differences between layers. The slab's free faces can set its gap. The melt's height is fixed by an assumed volume for each oxide, which the added thickness mostly repeats.", "note": "This is one small glass. Its step scatters from glass to glass by 0.6 to 1.2 V, depending on the layer, so only the mean of many is a prediction. A state's shares are of its weight inside VASP's PAW spheres, and another division would give other shares.", "caution": "Some of these results are doubtful; see the notes after them.", "zero_of_the_shifts": "The blank only adds HfO₂ to HfO₂, which should shift nothing, yet its vacuum step lies 0.26 ± 0.05 V from that of the stack with no layer, for an unknown cause. So the zero of these shifts is unsure by about that much, and those from the blank were mostly more negative than the measured ones.", "threshold_shift_of_all_cells_V": {"mean": -0.5, "standard_error": 0.063, "cells": 128, "mean_from_the_stack_with_no_layer": -0.236}, "r2SCAN": {"vacuum_step_hafnia_less_silica_eV": -0.576, "slab_gap_eV": 4.177, "highest_filled_state_shares": {"O": 0.83, "Si": 0.0, "Hf": 0.04, "Eu": 0.02, "Pm": 0.11}, "lowest_empty_state_shares": {"O": 0.15, "Si": 0.0, "Hf": 0.85, "Eu": 0.0, "Pm": 0.0}, "threshold_shift_V": -0.775, "largest_force_left_eV_per_angstrom": 0.406, "dopants": {"Eu": {"effective_coordination_number": 5.06, "oxygen_bond_angstrom": 2.294, "share_of_its_oxygens_on_Si": 0.18, "share_of_its_oxygens_on_Hf": 0.55}, "Pm": {"effective_coordination_number": 5.58, "oxygen_bond_angstrom": 2.36, "share_of_its_oxygens_on_Si": 0.27, "share_of_its_oxygens_on_Hf": 0.59}}, "Si_O_Si_bridges": 44, "oxygens_on_one_Si": 7, "O_O_bonds": 0}, "structure_from_the_learned_potentials": {"cell_angstrom": [10.5, 10.5, 29.0], "elements": "O O O O Si O O Si O Si O Si O O O O O Si Si O O Si Si Si O Si O O O Si O O O Si Si O O O Si O Si O O Si O Si O O Si O O O O O Si O O O O O O Si O Si Si O O O Si O O Si O O Hf O O O O O Hf O Hf Hf O O O Hf Hf O Hf Hf O O Hf Hf O O O O O O O O O Hf O O Hf Hf O O O O O O O Hf O O O Hf Hf Hf O Hf Hf O O O Hf O O O Hf O O O Hf O Hf O Hf O O O Eu Pm Pm O Eu O O O O O O Pm O Pm Pm Pm O O", "tags": "11101010110011101010101001111111010100000111000000000001100111001111000111221212221211212222211111112212122121221211212111211122221221122111212211111111111111111111", "positions_angstrom": [[4.005, 3.998, 16.687], [7.795, 8.248, 9.676], [9.932, 2.614, 11.973], [5.884, 2.443, 5.433], [0.877, 2.135, 11.422], [0.564, 1.267, 5.348], [7.704, 1.419, 12.414], [8.22, 1.629, 8.233], [8.506, 5.835, 9.316], [4.396, 5.517, 10.157], [4.979, 0.571, 7.199], [3.121, 4.092, 7.616], [8.595, 0.071, 14.556], [3.024, 9.17, 9.085], [4.049, 3.68, 13.797], [8.508, 2.124, 5.194], [7.753, 6.571, 11.69], [9.2, 8.319, 5.811], [1.492, 9.264, 8.587], [8.0, 7.351, 5.205], [5.555, 0.724, 9.884], [5.835, 0.018, 8.452], [7.389, 8.147, 11.278], [1.862, 1.843, 8.711], [3.276, 1.653, 5.565], [4.212, 8.098, 8.842], [8.4, 1.929, 9.81], [3.441, 4.831, 9.027], [2.072, 3.109, 12.008], [3.643, 3.616, 12.262], [7.836, 3.961, 11.331], [0.326, 9.697, 9.446], [7.012, 6.582, 7.482], [7.55, 5.382, 10.581], [3.934, 6.487, 6.103], [2.349, 9.146, 13.447], [9.583, 1.3, 7.43], [5.411, 6.386, 5.409], [4.66, 1.943, 6.383], [0.157, 7.94, 5.161], [6.974, 6.236, 5.88], [2.336, 1.075, 14.127], [3.174, 1.589, 9.582], [8.421, 2.445, 11.345], [1.915, 0.639, 7.619], [9.534, 1.0, 5.827], [1.792, 3.168, 7.748], [2.84, 7.321, 5.244], [8.152, 7.243, 8.442], [7.395, 0.229, 8.045], [2.162, 9.77, 5.358], [4.149, 7.168, 7.545], [7.429, 4.682, 5.562], [3.195, 5.057, 6.328], [1.643, 8.293, 5.741], [3.717, 0.23, 11.85], [4.113, 7.106, 10.095], [9.048, 9.944, 5.56], [7.467, 2.858, 7.475], [5.992, 5.264, 10.052], [4.647, 2.64, 11.427], [7.628, 10.43, 13.198], [4.41, 3.12, 7.472], [1.981, 0.748, 5.974], [4.278, 1.244, 10.714], [0.725, 2.152, 9.802], [5.539, 8.958, 8.606], [3.826, 5.1, 11.617], [7.337, 3.072, 5.867], [9.196, 7.953, 7.414], [1.437, 8.235, 7.338], [2.367, 0.121, 12.821], [0.275, 4.159, 15.21], [7.506, 5.904, 19.809], [2.213, 0.564, 23.411], [0.461, 6.962, 23.835], [1.141, 0.617, 11.884], [2.217, 9.81, 21.826], [5.994, 8.784, 17.97], [5.714, 9.818, 21.823], [9.212, 0.565, 23.409], [5.714, 7.29, 22.024], [9.095, 9.96, 19.697], [5.713, 0.567, 23.407], [3.838, 5.923, 19.424], [1.493, 6.32, 17.078], [5.713, 2.041, 22.017], [7.384, 2.073, 18.464], [7.464, 8.404, 22.307], [7.464, 4.522, 23.78], [5.713, 5.817, 23.412], [0.465, 3.15, 22.309], [3.965, 4.521, 23.783], [0.43, 3.39, 20.184], [9.038, 9.42, 16.243], [0.626, 2.097, 18.441], [7.444, 8.557, 20.109], [0.566, 5.913, 19.787], [0.48, 8.613, 20.197], [2.035, 3.526, 18.13], [0.463, 4.52, 23.78], [9.214, 7.286, 22.014], [0.236, 0.584, 19.681], [7.466, 6.964, 23.834], [9.292, 8.56, 18.233], [7.464, 3.154, 22.306], [2.213, 7.283, 22.021], [0.237, 8.613, 15.872], [3.962, 8.402, 22.311], [9.222, 4.673, 19.636], [7.464, 9.772, 23.782], [0.462, 9.769, 23.777], [7.607, 3.378, 20.154], [2.214, 2.033, 22.019], [3.656, 1.304, 16.481], [3.966, 9.066, 20.133], [3.961, 6.963, 23.839], [5.672, 4.933, 19.634], [9.215, 2.036, 22.019], [7.966, 7.78, 16.17], [3.937, 3.423, 20.135], [2.243, 4.738, 19.748], [3.963, 3.153, 22.308], [7.467, 7.291, 18.227], [8.165, 4.665, 15.327], [2.12, 9.907, 19.725], [2.213, 5.813, 23.412], [5.713, 4.568, 21.825], [3.963, 1.713, 23.835], [3.965, 9.771, 23.784], [3.995, 2.492, 18.105], [7.462, 1.714, 23.832], [9.211, 9.813, 21.824], [3.96, 9.048, 15.748], [5.812, 9.846, 19.683], [9.214, 4.563, 21.823], [0.463, 1.711, 23.838], [9.273, 6.021, 17.925], [0.505, 7.384, 18.395], [9.259, 3.114, 18.138], [9.213, 5.816, 23.406], [5.455, 0.952, 18.5], [0.464, 8.399, 22.306], [2.216, 4.562, 21.828], [2.553, 1.163, 18.942], [5.856, 8.35, 11.616], [2.05, 10.067, 15.799], [2.319, 3.164, 15.324], [9.1, 2.56, 15.398], [8.192, 9.268, 12.189], [9.803, 5.977, 15.761], [5.856, 3.461, 18.342], [8.572, 0.396, 17.678], [2.009, 8.839, 18.036], [4.75, 6.501, 15.01], [6.17, 10.103, 13.832], [7.486, 0.65, 19.986], [5.867, 4.568, 15.485], [0.629, 1.39, 16.546], [4.536, 8.164, 13.422], [3.857, 7.074, 17.095], [5.624, 0.095, 16.123], [5.976, 6.029, 17.765], [6.983, 2.169, 16.373]]}, "structure_after_r2SCAN": {"cell_angstrom": [10.5, 10.5, 29.0], "elements": "O O O O Si O O Si O Si O Si O O O O O Si Si O O Si Si Si O Si O O O Si O O O Si Si O O O Si O Si O O Si O Si O O Si O O O O O Si O O O O O O Si O Si Si O O O Si O O Si O O Hf O O O O O Hf O Hf Hf O O O Hf Hf O Hf Hf O O Hf Hf O O O O O O O O O Hf O O Hf Hf O O O O O O O Hf O O O Hf Hf Hf O Hf Hf O O O Hf O O O Hf O O O Hf O Hf O Hf O O O Eu Pm Pm O Eu O O O O O O Pm O Pm Pm Pm O O", "tags": "11101010110011101010101001111111010100000111000000000001100111001111000111221212221211212222211111112212122121221211212111211122221221122111212211111111111111111111", "positions_angstrom": [[4.023, 3.998, 16.469], [7.786, 8.257, 9.648], [9.934, 2.606, 11.962], [5.884, 2.443, 5.433], [0.873, 2.137, 11.382], [0.564, 1.267, 5.348], [7.681, 1.445, 12.347], [8.22, 1.629, 8.233], [8.523, 5.841, 9.295], [4.388, 5.544, 10.148], [4.979, 0.571, 7.199], [3.121, 4.092, 7.616], [8.776, 0.11, 14.358], [3.011, 9.186, 9.074], [4.01, 3.701, 13.755], [8.508, 2.124, 5.194], [7.788, 6.589, 11.66], [9.2, 8.319, 5.811], [1.482, 9.273, 8.581], [8.0, 7.351, 5.205], [5.594, 0.775, 9.858], [5.835, 0.018, 8.452], [7.396, 8.158, 11.247], [1.862, 1.843, 8.711], [3.276, 1.653, 5.565], [4.196, 8.109, 8.84], [8.42, 1.943, 9.792], [3.454, 4.84, 9.014], [2.058, 3.131, 11.938], [3.616, 3.638, 12.221], [7.864, 3.982, 11.273], [0.3, 9.727, 9.411], [7.012, 6.582, 7.482], [7.554, 5.401, 10.553], [3.934, 6.487, 6.103], [2.388, 9.149, 13.323], [9.583, 1.3, 7.43], [5.411, 6.386, 5.409], [4.66, 1.943, 6.383], [0.157, 7.94, 5.161], [6.974, 6.236, 5.88], [2.365, 1.138, 13.928], [3.182, 1.598, 9.562], [8.43, 2.467, 11.314], [1.915, 0.639, 7.619], [9.534, 1.0, 5.827], [1.792, 3.168, 7.748], [2.84, 7.321, 5.244], [8.152, 7.243, 8.442], [7.395, 0.229, 8.045], [2.162, 9.77, 5.358], [4.149, 7.168, 7.545], [7.429, 4.682, 5.562], [3.195, 5.057, 6.328], [1.643, 8.293, 5.741], [3.77, 0.215, 11.763], [4.085, 7.123, 10.089], [9.048, 9.944, 5.56], [7.467, 2.858, 7.475], [5.989, 5.302, 10.048], [4.646, 2.675, 11.399], [7.701, 10.454, 13.1], [4.41, 3.12, 7.472], [1.981, 0.748, 5.974], [4.31, 1.28, 10.675], [0.707, 2.173, 9.767], [5.524, 8.966, 8.612], [3.798, 5.121, 11.59], [7.337, 3.072, 5.867], [9.196, 7.953, 7.414], [1.437, 8.235, 7.338], [2.398, 0.123, 12.683], [0.296, 4.149, 15.004], [7.631, 5.932, 19.4], [2.285, 0.61, 22.987], [0.533, 7.009, 23.411], [1.159, 0.597, 11.754], [2.289, 9.857, 21.402], [6.041, 8.775, 17.611], [5.786, 9.864, 21.399], [9.284, 0.612, 22.985], [5.786, 7.337, 21.6], [9.142, 9.975, 19.318], [5.785, 0.614, 22.983], [4.09, 5.983, 19.175], [2.074, 6.174, 17.444], [5.785, 2.087, 21.593], [7.443, 2.083, 18.133], [7.536, 8.451, 21.883], [7.536, 4.569, 23.356], [5.785, 5.864, 22.988], [0.537, 3.197, 21.885], [4.037, 4.568, 23.359], [0.48, 3.419, 19.76], [9.155, 9.377, 15.979], [0.678, 2.099, 18.143], [7.5, 8.576, 19.72], [0.521, 5.932, 19.471], [0.57, 8.588, 19.765], [2.072, 3.461, 17.736], [0.535, 4.567, 23.356], [9.286, 7.332, 21.59], [0.303, 0.55, 19.323], [7.538, 7.011, 23.41], [9.326, 8.53, 17.915], [7.536, 3.201, 21.882], [2.285, 7.33, 21.597], [0.291, 8.324, 15.747], [4.034, 8.449, 21.887], [9.32, 4.7, 19.232], [7.536, 9.819, 23.358], [0.534, 9.816, 23.353], [7.664, 3.418, 19.767], [2.286, 2.08, 21.595], [3.72, 1.31, 16.199], [4.04, 9.074, 19.723], [4.033, 7.01, 23.415], [5.796, 4.919, 19.273], [9.287, 2.083, 21.595], [7.984, 7.85, 15.811], [3.993, 3.484, 19.712], [2.32, 4.918, 19.171], [4.035, 3.2, 21.884], [7.555, 7.304, 17.87], [8.058, 4.53, 14.915], [2.187, 9.911, 19.345], [2.285, 5.86, 22.988], [5.785, 4.615, 21.401], [4.035, 1.76, 23.411], [4.037, 9.818, 23.36], [4.062, 2.501, 17.831], [7.534, 1.761, 23.408], [9.283, 9.86, 21.4], [4.088, 9.069, 15.526], [5.881, 9.855, 19.321], [9.286, 4.61, 21.399], [0.535, 1.758, 23.414], [9.403, 6.022, 17.463], [0.601, 7.38, 18.03], [9.295, 3.082, 17.738], [9.285, 5.863, 22.982], [5.513, 0.96, 18.189], [0.536, 8.446, 21.882], [2.288, 4.609, 21.404], [2.608, 1.161, 18.61], [5.869, 8.346, 11.582], [2.131, 10.056, 15.595], [2.313, 3.111, 15.219], [9.136, 2.514, 15.237], [8.246, 9.283, 12.098], [9.61, 5.951, 15.188], [5.949, 3.456, 17.958], [8.644, 0.354, 17.352], [2.095, 8.858, 17.66], [4.8, 6.53, 14.821], [6.268, 10.096, 13.763], [7.555, 0.665, 19.631], [5.787, 4.564, 15.283], [0.642, 1.393, 16.237], [4.582, 8.238, 13.394], [4.117, 7.193, 16.953], [5.658, 0.151, 15.928], [6.107, 6.012, 17.358], [7.04, 2.083, 16.074]]}, "notes_on_the_results": {"known_limit": "Where our DFT code holds a lanthanide's 4f shell in the core, it uses pslibrary's PAW files with an added f projector. That projector was set by agreement with VASP, so a repeat in VASP isn't wholly independent. "}, "run_times": ["melt and quench of 2 cells with the learned potential PET-MAD, 64 runs (164 atoms): 1,916 to 7,999 s each on 4 vCPUs (AMD EPYC, Intel Xeon).", "r²SCAN relaxation in VASP, 128 runs (164 atoms): 861 to 7,116 s each on 16 vCPUs (AMD EPYC, Intel Xeon).", "HSE06 single point in VASP, 4 runs (164 atoms): 1,146 to 2,007 s each on 16 vCPUs (AMD EPYC)."]}